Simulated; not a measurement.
{"material": "I4/mmm In(101) on R-3m Bi₂Te₃(0001)", "family": "metals on semiconductors and insulators", "design": {"substrate": "Bi2Te3", "film": "In", "fit": 1}, "method": "One abrupt interface between two stoichiometric slabs in vacuum, at 0 K, with the film strained to the substrate. Indices are on the axes of each space group's standard setting. Each crystal was relaxed beforehand in r²SCAN+rVV10 in VASP. The learned potential PET-MAD ranked its faces and endings, and with D3 chose the arrangement, and but for magnetic metals and some other magnets set the film's thinning and inner displacements and each slab's far face, which DFT holds as they are. r²SCAN+rVV10 in our DFT code (PAW, 480 eV, dipole correction) relaxed up to 6 Å on each side of the interface, and the same atoms of each slab alone, for up to three pairs of endings. The values are those of the pair with the highest work of separation less the cost of its two cuts, which is the potential's less what the bare slabs gain in DFT. Band edges are those of the unstrained bulk crystals in HSE06, plus any spin–orbit shift, lined up by the atoms' potentials in each slab's middle, and followed to the interface along any field there. The spin–orbit shifts of Bi₂Te₃ are HSE06's own, on that build. They're how far the whole zone's edges move, against the mean potential, when the coupling is turned on.", "check_against_measurements": {"summary": "The barriers were compared with published measurements on 249 pairs, whatever face was measured and with a pair's two barriers related by its measured gap, and were 0.45 eV off for electrons and 0.53 for holes (root mean square), with the largest misses on wide gaps. Their differences between two substrates under one metal beat predicting none, though for electrons only narrowly without the gaps of over 5 eV, but those between two metals on one substrate didn't: they were 0.44 eV off against 0.38, though 70% of those measured at 0.2 eV or more had the right sign. The works were compared with those of 62 pairs, mostly from liquid drops on ceramics or glass and then raised by 28% (the median by which the solid metals' calculated surface energies exceed their liquids' measured surface tensions), and were 0.76 J/m² too high on average, most of all on nitrides, SiC and diamond, and their differences were worse than predicting none (1.04 against 0.54 J/m²). The dipole is unchecked. Where two metals' barriers were calculated to differ by 0.65 eV or more, the measured difference was typically a third of that, so a ranking of metals is the calculation's, and may not hold in real contacts. The 25 electron barriers that were calculated at 0.6 eV or less, with 1.5 eV or more for holes, were 0.5 eV too low on average. About a fifth of the library was added after this comparison: most of its magnets, ordered alloys and semimetals, every crystal of over 24 atoms, and those with Pr, Nd or a noble gas. Eleven electron barriers with those metals, seven of them Cr's, were then 0.77 eV off, or 0.43 without Cr on BN, which was 2.2 eV too low. Three more were stopped unfinished.", "properties": {"electron barrier": {"bar": "missed, with an error in a change of substrate of 0.63 eV, against a bar of 0.40 and 1.31 for predicting no change", "least_change_taken_as_resolved": "0.65 eV"}, "hole barrier": {"bar": "missed, with an error in a change of substrate of 0.80 eV, against a bar of 0.40 and 1.71 for predicting no change", "least_change_taken_as_resolved": "0.8 eV"}}, "failed": {"a barrier's change between two metals on one substrate": "an error of 0.44 eV, against a bar of 0.40 and 0.38 for predicting no change", "work of separation": "an error in a change of 1.04 J/m², against a bar of 0.45 and 0.54 for predicting no change"}}, "known_limit": "Against measurements of liquid metals on crystals with a gap, this method's works of separation did worse than predicting no change. They are those of ideal, clean faces, and can be many times the measured ones, above all on diamond, SiC and nitrides. Our DFT code often warns that a k-mesh, which is shifted off Γ, lacks the crystal's symmetry. For 107 bulk crystals with that warning, the HSE06 gaps were within 0.1 eV of VASP's. Its effect on the slabs is untested.", "warnings": ["Nothing tests how far the two crystals would react in time, or whether this interface could be grown. Other faces, endings or oxygen contents can give very different values."], "caution": "Some of these results are doubtful; see the notes after them.", "substrate": {"formula": "Bi2Te3", "space_group": "R-3m", "lattice_lengths_A": [4.393, 4.393, 31.582], "face": "(0001)", "cells_in_the_ending": 1, "outer_planes_before_relaxing": "Te, Bi at 1.7 Å", "on_the_relaxed_bare_face": "each element's outermost atom lies at a depth of 0.0 Å for Te and 1.7 Å for Bi", "hse06_gap_eV": 0.08, "r2scan_rvv10_gap_without_spin_orbit_coupling_eV": 0.72, "spin_orbit_coupling_included": true, "bare_ionisation_energy_eV": 5.3, "bare_electron_affinity_eV": 5.21}, "film": {"formula": "In", "space_group": "I4/mmm", "lattice_lengths_A": null, "face": "(101)", "cells_in_the_ending": 1, "outer_planes_before_relaxing": "In, In at 2.7 Å", "note": "The lattice lengths are the unstrained crystal's, and the bare levels the strained film's.", "bare_work_function_eV": 4.01}, "fit": null, "values": {"electron_barrier_eV": null, "hole_barrier_eV": null, "work_of_separation_J_per_m2": 0.43, "shortest_distance_across_A": 3.16, "interface_dipole_eV": null}, "standard_errors": {"electron_barrier_eV": null, "hole_barrier_eV": null, "interface_dipole_eV": null}, "definitions": {"electron_barrier_eV": "The substrate's conduction edge less the Fermi level.", "hole_barrier_eV": "The Fermi level less the substrate's valence edge.", "work_of_separation_J_per_m2": "The energy to part the interface into two relaxed slabs, with the film still strained.", "shortest_distance_across_A": "The shortest distance between an atom of the substrate and one of the film.", "interface_dipole_eV": "How far joining raises the film's levels against the substrate's, from where a common vacuum level puts them.", "standard_errors": "Rough allowances for tied endings, a field in a slab, charge in r²SCAN's bands or a semimetal's gap on the k-mesh. They aren't statistical, and leave out the method's own error."}, "search": ["the learned potential PET-MAD, with D3's dispersion, relaxed 32 placings, and has a work of separation of 0.45 J/m² for this one", "Bi₂Te₃ ends, before relaxing and in one cell of its face, in Te, Bi at 1.7 Å"], "other_endings": [], "bonding": "shortest distance across 3.16 Å (In–Te, the film's atom first); contacts within 1.17 times their covalent radii and 0.7 Å of both atoms' shortest: In–Te 1.5 per nm² at 3.16 Å", "structure": {"cell_A": [[8.786, 0.0, 0.0], [-4.393, 7.609, 0.0], [0.0, 0.0, 56.0]], "symbols": "Te Bi Te Bi Te Te Bi Te Bi Te Te Bi Te Bi Te Te Bi Te Bi Te Te Bi Te Bi Te Te Bi Te Bi Te Te Bi Te Bi Te Te Bi Te Bi Te Te Bi Te Bi Te Te Bi Te Bi Te Te Bi Te Bi Te Te Bi Te Bi Te In In In In In In In In In In In In In In In In In In In In In In In In In In In In In In In In In In In", "substrate_atoms": 60, "positions_from_the_learned_potential_A": [[0.01, 0.0, 6.85], [2.2, 1.27, 8.56], [0.0, 2.54, 10.62], [0.0, 0.0, 12.66], [2.2, 1.27, 14.38], [0.0, 2.54, 17.39], [2.2, 3.8, 19.11], [2.2, 1.27, 21.15], [0.0, 2.54, 23.18], [2.2, 3.8, 24.9], [2.2, 1.27, 27.92], [-0.0, 2.54, 29.64], [4.39, 7.61, 31.7], [2.16, 1.26, 33.69], [-0.01, 2.54, 35.5], [-2.19, 3.81, 6.85], [0.01, 5.08, 8.56], [-2.19, 6.34, 10.62], [-2.2, 3.8, 12.66], [-0.0, 5.07, 14.38], [-2.2, 6.34, 17.39], [-0.0, 7.61, 19.11], [-0.0, 5.07, 21.15], [-2.2, 6.34, 23.18], [-0.0, 7.61, 24.9], [0.0, 5.07, 27.92], [-2.2, 6.34, 29.64], [6.59, 3.8, 31.73], [-0.02, 5.08, 33.72], [-2.2, 6.34, 35.5], [4.4, 0.0, 6.85], [6.6, 1.27, 8.56], [4.4, 2.54, 10.62], [4.39, 0.0, 12.66], [6.59, 1.27, 14.38], [4.39, 2.54, 17.39], [6.59, 3.8, 19.11], [6.59, 1.27, 21.15], [4.39, 2.54, 23.18], [6.59, 3.8, 24.9], [6.59, 1.27, 27.92], [4.39, 2.54, 29.64], [-0.01, 7.61, 31.73], [6.61, 1.25, 33.7], [4.39, 2.53, 35.38], [2.2, 3.81, 6.85], [4.4, 5.08, 8.56], [2.2, 6.34, 10.62], [2.2, 3.8, 12.66], [4.39, 5.07, 14.38], [2.2, 6.34, 17.39], [4.39, 7.61, 19.11], [4.39, 5.07, 21.15], [2.2, 6.34, 23.18], [4.39, 7.61, 24.9], [4.39, 5.07, 27.92], [2.2, 6.34, 29.64], [2.19, 3.81, 31.73], [4.39, 5.09, 33.7], [2.19, 6.34, 35.5], [5.66, 1.33, 49.15], [7.55, 1.67, 46.45], [6.31, 3.11, 43.82], [5.67, 1.27, 41.22], [0.6, 7.07, 38.41], [5.03, 4.59, 49.15], [-1.86, 4.93, 46.45], [-3.11, 6.37, 43.82], [5.08, 4.55, 41.22], [4.43, 2.71, 38.5], [0.01, 0.24, 49.15], [1.9, 0.58, 46.45], [0.66, 2.02, 43.82], [0.05, 0.2, 41.2], [3.86, 5.96, 38.47], [-0.62, 3.5, 49.15], [1.27, 3.84, 46.45], [0.03, 5.28, 43.82], [-0.55, 3.44, 41.15], [7.52, 1.56, 38.48], [-1.25, 6.76, 49.15], [0.65, 7.11, 46.45], [3.8, 0.94, 43.82], [-1.24, 6.7, 41.15], [-1.82, 4.78, 38.44], [2.52, 2.41, 49.15], [4.41, 2.76, 46.45], [3.17, 4.2, 43.82], [2.55, 2.39, 41.2], [1.91, 0.55, 38.46], [1.89, 5.67, 49.15], [3.78, 6.02, 46.45], [2.54, 7.46, 43.82], [1.92, 5.66, 41.12], [1.34, 3.82, 38.39]], "relaxed_positions_A": [[0.01, 0.0, 6.85], [2.2, 1.27, 8.56], [0.0, 2.54, 10.62], [0.0, 0.0, 12.66], [2.2, 1.27, 14.38], [0.0, 2.54, 17.39], [2.2, 3.8, 19.11], [2.2, 1.27, 21.15], [0.0, 2.54, 23.18], [2.2, 3.8, 24.9], [2.2, 1.27, 27.92], [0.0, 2.54, 29.64], [4.39, 7.61, 31.69], [2.18, 1.26, 33.69], [-0.01, 2.54, 35.48], [-2.19, 3.81, 6.85], [0.01, 5.08, 8.56], [-2.19, 6.34, 10.62], [-2.2, 3.8, 12.66], [0.0, 5.07, 14.38], [-2.2, 6.34, 17.39], [0.0, 7.61, 19.11], [0.0, 5.07, 21.15], [-2.2, 6.34, 23.18], [0.0, 7.61, 24.9], [0.0, 5.07, 27.92], [-2.2, 6.34, 29.64], [6.59, 3.8, 31.69], [0.0, 5.08, 33.71], [-2.19, 6.35, 35.48], [4.4, 0.0, 6.85], [6.6, 1.27, 8.56], [4.4, 2.54, 10.62], [4.39, 0.0, 12.66], [6.59, 1.27, 14.38], [4.39, 2.54, 17.39], [6.59, 3.8, 19.11], [6.59, 1.27, 21.15], [4.39, 2.54, 23.18], [6.59, 3.8, 24.9], [6.59, 1.27, 27.92], [4.39, 2.54, 29.64], [-0.01, 7.61, 31.7], [6.6, 1.27, 33.7], [4.39, 2.54, 35.42], [2.2, 3.81, 6.85], [4.4, 5.08, 8.56], [2.2, 6.34, 10.62], [2.2, 3.8, 12.66], [4.39, 5.07, 14.38], [2.2, 6.34, 17.39], [4.39, 7.61, 19.11], [4.39, 5.07, 21.15], [2.2, 6.34, 23.18], [4.39, 7.61, 24.9], [4.39, 5.07, 27.92], [2.2, 6.34, 29.64], [2.2, 3.81, 31.7], [4.41, 5.09, 33.7], [2.19, 6.34, 35.48], [5.43, 1.51, 49.16], [7.32, 1.86, 46.45], [6.08, 3.3, 43.83], [5.56, 1.33, 41.22], [0.76, 6.97, 38.44], [4.8, 4.78, 49.16], [-2.09, 5.12, 46.45], [-3.34, 6.56, 43.83], [4.96, 4.61, 41.23], [4.57, 2.65, 38.57], [-0.22, 0.43, 49.16], [1.67, 0.77, 46.45], [0.43, 2.21, 43.83], [-0.06, 0.25, 41.22], [3.98, 5.87, 38.51], [-0.85, 3.69, 49.16], [1.04, 4.03, 46.45], [-0.2, 5.47, 43.83], [-0.67, 3.5, 41.16], [7.68, 1.48, 38.51], [-1.48, 6.95, 49.16], [0.42, 7.29, 46.45], [3.57, 1.13, 43.83], [-1.33, 6.74, 41.16], [-1.69, 4.73, 38.46], [2.29, 2.6, 49.16], [4.18, 2.95, 46.45], [2.94, 4.39, 43.83], [2.44, 2.45, 41.21], [2.05, 0.48, 38.5], [1.66, 5.86, 49.16], [3.55, 6.21, 46.45], [2.31, 7.65, 43.83], [1.8, 5.72, 41.15], [1.46, 3.7, 38.45]], "largest_force_eV_per_A": 0.024}, "notes_on_the_results": {"warnings": ["Spin–orbit coupling may close or invert Bi₂Te₃'s gap, so its edges may be out by a few tenths of an eV.", "The Fermi level has reached r²SCAN's own conduction band, whose carriers hold it back, so the barriers are less sure. The edges are read just behind the relaxed atoms.", "The calculated cell of In differs in shape from its measured one by over 5%, so the fit and the strains may not be the real crystal's.", "The comparison with measurements had no search of the whole zone, and took every spin–orbit shift from r²SCAN, so it doesn't test how the edges of Bi₂Te₃ are found here."], "why_null": "Values of electron_barrier_eV, hole_barrier_eV, lattice_lengths_A, interface_dipole_eV and fit that aren't known to be sound are left out."}, "run_times": ["structure search with the learned potential PET-MAD and D3 (95 atoms): 62 s on 16 vCPUs (Intel Xeon).", "r²SCAN+rVV10 potentials and edges of a bulk crystal in our DFT code (5 atoms): 7 s on 16 vCPUs (AMD EPYC).", "HSE06 band edges of a bulk crystal in our DFT code (5 atoms): 10 s on 16 vCPUs (AMD EPYC).", "r²SCAN+rVV10 relaxation of a slab in our DFT code, 3 runs (35 to 95 atoms): 41 to 148 s each on 16 vCPUs (AMD EPYC, Intel Xeon).", "r²SCAN+rVV10 single point of a slab in our DFT code, 3 runs (35 to 95 atoms): 18 to 213 s each on 16 vCPUs (AMD EPYC).", "HSE06 band edges of Bi₂Te₃, at listed points and over the zone, in our DFT code (5 atoms): 14 s on 16 vCPUs (AMD EPYC).", "HSE06 band edges of Bi₂Te₃ over the zone, without and with spin–orbit coupling, each started from r²SCAN, in our DFT code (5 atoms): 174 s on 16 vCPUs (Intel Xeon)."]}